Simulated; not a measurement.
{"material": "ZnO with Ca on 33.3% of the cation sites, stress-free", "series": ["ZnO with 16 X on cation sites, in a cell of 48 formula units, stress-free: the element X changes", "ZnO with n Ca on cation sites, in a cell of 48 formula units, stress-free: the number n changes"], "method": "Plane-wave PAW DFT in our DFT code, with static nuclei, in a neutral periodic cell of 48 formula units, Zn32Ca16O48. Structures were searched with the learned potential PET-MAD, which also proposed the steps, and relaxed on r²SCAN+rVV10's forces at the k-point (¼, ¼, ¼). Values in r²SCAN, PBEsol and LDA are each relaxed again in that functional, on its own lattice, and HSE06's are single points on the r²SCAN+rVV10 structures. Energies, gaps and charges are taken on four k-points that include Γ, after a search for lower electronic states, which also tries spin in the main method, and in the others if the gap is narrow. A gap is between the last filled and the first empty level there, a defect's included. The smooth cutoff is centred at 570 eV, or 510 eV in HSE06. The cell's size and c/a are free, and it keeps its hexagonal shape. The cations are in one fixed quasi-random arrangement. Coordinations are Hoppe's effective ones, with their weighted bond lengths. The dopants' and vacancies' sites aren't searched again in the reversed state, so it can differ in energy. Uniform reversal is a climbing elastic band on which the columns of atoms along c are held in step. The atoms are otherwise free. A barrier is its top over the starting state. That top wasn't tested for a second unstable direction, so a lower way may lie beside it. The polarisation is half the charge that a reversal moves along c, by Berry phases. Those phases, and the images' and the reversed state's energies, are at (¼, ¼, ¼). The steepest slope is the field along c at which the band's own path would run downhill throughout. Nothing is relaxed in a field, so it only estimates the intrinsic coercive field. Real films switch by nuclei and moving walls, at lower fields. The free path holds no atoms, and its barrier depends on the cell's size. It was searched with PET-MAD, on which its way between the saddles rests. The other methods have only the saddle that is highest in the main one.", "known_errors": ["The checks against measurements give mean differences, for r²SCAN+rVV10 unless another method is named. Our marks were set beforehand. A value's is in brackets, and changes between compositions or stresses have to be within 50% of their size, with 80% going the right way.", "The polarisation, against the remanent one of AlScN, AlBN, AlYN, AlGdN, GaScN and ZnMgO films: 7% off on 15 values (mark 10%); the changes are 37% off; 6 of 6 go the right way. This met our marks.", "The steepest slope of a uniform reversal's energy against its polarisation, in stress-free cells, against alloy films' coercive fields: 4.0 times as large on 9 values (mark 50%). This missed our marks. In clamped AlScN it's 6 times. Films switch by nuclei and moving walls.", "That slope's relative changes, against those of coercive fields: the changes are 39% off; 12 of 14 go the right way. This met our marks.", "Barriers have no measured values. Other dopants weren't checked, nor the effects of vacancies.", "VASP's r²SCAN+rVV10 differs by 1% on 6 barriers (of 228 meV per formula unit on average).", "In undoped crystals, on 24 barriers (of 409 meV per formula unit on average), the differences from the RPA are 3% for r²SCAN+rVV10, 4% for r²SCAN, 8% for PBEsol, 4% for LDA and 2% for HSE06.", "The free path is searched twice, the second time harder, and the lower sound one is kept. ", "Our DFT code warns that the Berry phases' mesh is coarse, but 2×2×4 k-points changed 7 polarisations by 0.2% at most.", "Another quasi-random arrangement of the dopants changed 12 uniform barriers by 4% on average, and 19 meV per formula unit at most."], "starting_state": {"r²SCAN+rVV10": {"a_A": 3.427, "c_A": 5.187, "c_over_a": 1.514, "mean_u": 0.4009, "least_and_most_buckling_of_a_column_A": [0.27, 0.64], "volume_per_cation_site_A3": 26.37, "by_element": {"Zn": {"coordination": 4.0, "bond_A": 1.984, "bader_charge_e": 1.26}, "Ca": {"coordination": 4.1, "bond_A": 2.224, "bader_charge_e": 1.53}, "O": {"coordination": 3.7, "bond_A": 2.032, "bader_charge_e": -1.35}}}, "gap_eV": {"r²SCAN+rVV10": 2.07, "HSE06": 3.31}}, "uniform_reversal": {"by the layered hexagonal structure": {"motion": "Each buckled layer flattens, and buckles the other way.", "barrier_meV_per_formula_unit": {"r²SCAN+rVV10": 51.5, "r²SCAN": 60.3, "PBEsol": 59.2, "LDA": 54.5, "HSE06": 70.0}, "polarisation_uC_per_cm2": {"r²SCAN+rVV10": 63.9, "r²SCAN": 64.9, "PBEsol": 66.8, "LDA": 67.5}, "steepest_slope_as_a_field_there_and_back_MV_per_cm": {"r²SCAN+rVV10": [9.0, 9.2], "r²SCAN": [10.1, 10.1], "PBEsol": [9.7, 9.8], "LDA": [9.6, 9.6]}, "reversed_state's_energy_meV_per_formula_unit": {"r²SCAN+rVV10": -1.2, "r²SCAN": -0.9, "PBEsol": -0.8, "LDA": -1.1}, "r²SCAN+rVV10": {"anions'_mean_travel_against_the_cations_A": 1.027, "effective_charge_of_an_anion_over_that_travel_e": -2.05, "images": {"charge_switched_uC_per_cm2": [0.0, 4.7, 10.8, 18.5, 29.0, 44.3, 64.9, 83.6, 98.6, 109.2, 116.8, 123.1, 127.7], "energy_meV_per_formula_unit": [0.0, 2.4, 9.6, 20.9, 34.7, 46.8, 51.5, 46.9, 34.1, 19.7, 8.4, 1.1, -1.2], "largest_force_left_eV_per_A": 0.03}}, "top": {"r²SCAN+rVV10": {"a_A": 3.578, "c_A": 4.591, "c_over_a": 1.283, "mean_u": 0.5015, "least_and_most_buckling_of_a_column_A": [-0.02, 0.02], "volume_per_cation_site_A3": 25.45, "by_element": {"Zn": {"coordination": 4.2, "bond_A": 2.037, "bader_charge_e": 1.28}, "Ca": {"coordination": 4.8, "bond_A": 2.244, "bader_charge_e": 1.52}, "O": {"coordination": 4.2, "bond_A": 2.094, "bader_charge_e": -1.36}}}, "gap_eV": {"r²SCAN+rVV10": 2.04, "HSE06": 3.24}}}}, "changes": {"from": "ZnO, stress-free", "the barrier to uniform reversal by the layered hexagonal structure, in meV per formula unit": {"r²SCAN+rVV10": -56.1, "r²SCAN": -58.5, "PBEsol": -62.5, "LDA": -69.9, "HSE06": -61.2, "methods_agree_on_the_sign": "yes"}, "the polarisation that reverses by the layered hexagonal structure, in μC/cm²": {"r²SCAN+rVV10": -21.5, "r²SCAN": -20.0, "PBEsol": -18.8, "LDA": -20.8, "methods_agree_on_the_sign": "yes"}}, "r²SCAN+rVV10_structure_at_the_top_by_the_layered_hexagonal_structure": {"cell_A": [[10.735, 0.0, 0.0], [0.0, 12.396, 0.0], [0.0, 0.0, 9.182]], "fractional_positions": {"Zn": "0.9997 0.0182 0.9759; 0.1615 0.2479 0.9719; 0.9973 0.1627 0.2309; 0.9933 0.0082 0.4735; 0.1557 0.2476 0.4766; 0.9922 0.1708 0.7192; 0.1582 0.4140 0.7180; 0.9932 0.6701 0.2228; 0.1513 0.9250 0.2271; 0.9899 0.4981 0.4762; 0.9888 0.6663 0.7203; 0.1568 0.9258 0.7222; 0.3317 0.1671 0.2288; 0.5029 0.4099 0.2338; 0.5086 0.2458 0.4756; 0.3362 0.4951 0.9729; 0.5045 0.7417 0.9676; 0.5094 0.9199 0.2287; 0.5090 0.7513 0.4815; 0.5121 0.9102 0.7218; 0.8346 0.2475 0.9722; 0.6712 0.1599 0.2351; 0.6750 0.9972 0.4787; 0.8307 0.2443 0.4787; 0.6743 0.1628 0.7203; 0.8345 0.4122 0.7175; 0.6659 0.5002 0.9760; 0.8395 0.9223 0.2306; 0.6741 0.4994 0.4770; 0.8304 0.7546 0.4791; 0.6763 0.6676 0.7185; 0.8421 0.9232 0.7179", "Ca": "0.1637 0.4064 0.2241; 0.9962 0.4923 0.9634; 0.1586 0.7592 0.9739; 0.1496 0.7565 0.4739; 0.3360 0.9962 0.9791; 0.5051 0.2539 0.9864; 0.3411 0.0007 0.4719; 0.3257 0.1700 0.7228; 0.5150 0.4169 0.7253; 0.3369 0.6689 0.2230; 0.3347 0.4895 0.4762; 0.3336 0.6708 0.7244; 0.6739 0.9996 0.9737; 0.8269 0.4064 0.2300; 0.8285 0.7580 0.9674; 0.6692 0.6683 0.2315", "O": "0.9915 0.0061 0.2315; 0.1619 0.2279 0.2310; 0.9947 0.1680 0.4816; 0.1460 0.4092 0.4745; 0.0018 0.0085 0.7195; 0.1457 0.2562 0.7205; 0.9976 0.1772 0.9706; 0.1798 0.4074 0.9727; 0.9948 0.5146 0.2267; 0.1491 0.7570 0.2238; 0.9776 0.6569 0.4894; 0.1521 0.9331 0.4559; 0.9970 0.4971 0.7175; 0.1489 0.7656 0.7222; 0.9938 0.6637 0.9568; 0.1494 0.9346 0.9947; 0.3490 0.0027 0.2260; 0.5025 0.2440 0.2354; 0.3318 0.1854 0.4726; 0.5200 0.4068 0.4778; 0.3299 0.9841 0.7236; 0.5165 0.2378 0.7244; 0.3207 0.1747 0.9789; 0.5031 0.4304 0.9769; 0.3452 0.4880 0.2265; 0.5032 0.7676 0.2308; 0.3429 0.6737 0.4770; 0.5212 0.9105 0.4904; 0.3205 0.4892 0.7253; 0.5195 0.7494 0.7206; 0.3420 0.6600 0.9748; 0.5067 0.8969 0.9616; 0.6712 0.9963 0.2333; 0.8351 0.2303 0.2364; 0.6682 0.1604 0.4706; 0.8319 0.4094 0.4798; 0.6748 0.0020 0.7203; 0.8297 0.2494 0.7165; 0.6820 0.1721 0.9860; 0.8141 0.4058 0.9696; 0.6534 0.4930 0.2356; 0.8464 0.7637 0.2324; 0.6705 0.6650 0.4786; 0.8376 0.9180 0.4817; 0.6902 0.5102 0.7179; 0.8311 0.7594 0.7170; 0.6576 0.6565 0.9727; 0.8554 0.9299 0.9690"}}, "run_times": ["one route's r²SCAN+rVV10 relaxations and elastic bands in our DFT code, with starts and steps from PET-MAD (96 atoms): 855 s on 8 vCPUs (Intel Xeon).", "a search for paths with PET-MAD, and its r²SCAN+rVV10 saddles in our DFT code, 2 runs (96 atoms): 3,119 to 3,750 s each on 16 vCPUs (AMD EPYC, Intel Xeon).", "r²SCAN+rVV10 single points in our DFT code, with a search for lower electronic states and Bader charges (96 atoms): 1,780 s on 8 vCPUs (Intel Xeon).", "the phases, bands and saddle relaxed again in r²SCAN, in our DFT code, with steps from PET-MAD (96 atoms): 1,039 s on 8 vCPUs (Intel Xeon).", "r²SCAN single points in our DFT code, with a search for lower electronic states (96 atoms): 141 s on 8 vCPUs (AMD EPYC).", "the phases, bands and saddle relaxed again in PBEsol, in our DFT code, with steps from PET-MAD (96 atoms): 733 s on 8 vCPUs (AMD EPYC).", "PBEsol single points in our DFT code, with a search for lower electronic states (96 atoms): 192 s on 8 vCPUs (AMD EPYC).", "the phases, bands and saddle relaxed again in LDA, in our DFT code, with steps from PET-MAD (96 atoms): 493 s on 8 vCPUs (AMD EPYC).", "LDA single points in our DFT code, with a search for lower electronic states (96 atoms): 145 s on 8 vCPUs (Intel Xeon).", "HSE06 single points in our DFT code, with a search for lower electronic states (96 atoms): 42 s on one H100.", "r²SCAN+rVV10 single points in our DFT code, with a search for lower electronic states and Berry phases (96 atoms): 166 s on 8 vCPUs (AMD EPYC).", "r²SCAN single points in our DFT code, with a search for lower electronic states and Berry phases (96 atoms): 397 s on 8 vCPUs (Intel Xeon).", "PBEsol single points in our DFT code, with a search for lower electronic states and Berry phases (96 atoms): 143 s on 8 vCPUs (AMD EPYC).", "LDA single points in our DFT code, with a search for lower electronic states and Berry phases (96 atoms): 417 s on 8 vCPUs (Intel Xeon)."]}